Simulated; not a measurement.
{"formula": "CoPdSb", "space_group": "P4/nmm", "property": "orbital make-up of the electronic states", "method": {"name": "r²SCAN, with Löwdin's projections of the states", "program": "our DFT code", "known_error": "In our tests on 61 crystals, our DFT code and VASP agreed within 0.05 eV on a centre and 1 point on a share nine times in ten, but another choice of orbitals often changes a share by 10 to 60% of itself, and typically moves a centre by 0.1 eV, or by 0.3 for an early metal's d and 0.7 for a metal's p."}, "notes": ["Our DFT code projects the states on free atoms' orbitals, made orthogonal by Löwdin's method, and our own script averages over energy, so counts and shares are approximate.", "A shell's centre is the mean energy of the middle 80% of its filled states, over all its element's atoms, and its marks are the means around their 10% and 90% points. Its count includes its share of the bonds, so a formally empty shell has one too.", "Energies are from the Fermi level, and states are counted down to −12 eV, or −17 for Sb 5s and Sb 5p. A shell may have gaps between its marks, so its centre is a mean and needn't be a level. Weight in a distant band can pull a mark far out, and the centre too.", "Densities of states are of both spins, and are converged to about 5%, except beside narrow peaks and in dips. Those at the Fermi level are averaged over about 0.1 eV, so beside a steep edge they take in its tail.", "The rest of the states lies in shells that aren't named, such as most elements' outer s, or in no orbital, as between the atoms. Most metals' empty p shells aren't projected on, so their neighbours' counts and shares take in part of that weight.", "These states are calculated without spin–orbit coupling, which would split Sb 5p.", "The remaining notes are on the crystal's structure and ground state.", "r²SCAN puts the magnetic metals Cr, Fe and Co too low in energy beside many of their compounds, so one that has been made can seem unstable, most of all where that element is among its competing phases."], "structure": {"origin_choice": 2, "cell": {"a": 3.894, "c": 6.322}, "sites": [["Co", "2a", 0.75, 0.25, 0], ["Pd", "2c", 0.25, 0.25, 0.3354], ["Sb", "2c", 0.25, 0.25, 0.7537]], "relaxed_in": "r²SCAN", "starting_structure": "a calculated one from the Alexandria database"}, "values": {"filled_shells": {"Co 3d": {"electrons_per_atom": 8.1, "centre_eV": -1.47, "lower_mark_eV": -3.6, "upper_mark_eV": -0.5}, "Pd 4d": {"electrons_per_atom": 9.4, "centre_eV": -3.17, "lower_mark_eV": -5.0, "upper_mark_eV": -1.3}, "Sb 5s": {"electrons_per_atom": 1.6, "centre_eV": -10.4, "lower_mark_eV": -11.6, "upper_mark_eV": -4.4}, "Sb 5p": {"electrons_per_atom": 3.4, "centre_eV": -4.44, "lower_mark_eV": -6.3, "upper_mark_eV": -1.5}}, "states_at_the_fermi_level_per_eV_per_atom": 0.23, "mean_states_per_eV_per_atom_in_ranges_from_the_fermi_level": {"−1.5 to 0 eV": 1.45, "−0.3 to 0 eV": 0.31, "0 to 0.3 eV": 0.21, "0 to 1.5 eV": 0.52}, "shares_at_the_fermi_level_percent": {"Co 3d": 48, "Pd 4d": 21, "Sb 5p": 20, "Sb 5s": 4, "the rest": 6}, "states_at_the_fermi_level_per_eV_per_atom_of_its_element": {"Co 3d": 0.33, "Pd 4d": 0.15, "Sb 5s": 0.03, "Sb 5p": 0.14}}, "ground_state": {"method": "r²SCAN", "program": "our DFT code", "energy_above_hull_meV_per_atom": 183, "magnetic_order": "none"}, "notes_on_the_results": {"notes": ["Within 1.5 eV of the Fermi level the density of states, per eV and atom and averaged over about 0.1 eV, is highest (2.54) at −0.65 eV. It stays above half of that from −0.93 to −0.43 eV. Within 1.5 eV of the Fermi level it is lowest (0.21) at +0.15 eV."]}, "run_times": {"this_property": ["Our DFT code, r²SCAN single point with density of states (6 atoms, 486 k-points, 3,179-point k-mesh for the density of states): 21 s on 4 vCPUs (AMD EPYC)."]}}